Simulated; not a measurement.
{"film": "amorphous In–Ga oxide (In:Ga = 1:5)", "defect": "one added H", "method": "Plane-wave PAW DFT in VASP 6.6.1, with the potentials In_d, Ga_d_GW, Zn, O and H, at 450 eV, in a periodic amorphous cell of about 72 metal atoms, made self-consistent at the one k-point (¼, ¼, ¼). Each run begins with a rough one in PBEsol, which in a charged cell gives a BRMIX warning, as it starts from neutral atoms. Every run is a single point at a structure that r²SCAN relaxed in our DFT code, in a cell that a learned potential had quenched. A defect's structure is a minimum from a search about one site. It needn't be the lowest there, nor its charge the stable one. The cell has one defect for about 100 O, and a uniform background cancels any charge. Its O are matched to the perfect film's by the least movement, which also names any vacant site, and a distance from the defect is from the nearest of that site and its H. r²SCAN and LAK are meta-GGAs, and HSE06 is a screened hybrid. A quadrupole coupling, as NMR sees it, is C_Q = eQV_zz/h, where V_zz is the largest principal value in size of the electric field gradient at the nucleus, with the atoms at rest and no spin. η is that tensor's asymmetry, from 0 to 1, and near 1 the sign of C_Q means little. Q is 2.85783 for ²H, −25.58 for ¹⁷O, 772 for ¹¹⁵In, 107 for ⁷¹Ga and 122 for ⁶⁷Zn, in mb (Pyykkö, Mol. Phys. 116, 1328, 2018), the last good to 8%. The cores are frozen, so their polarisation is left out. The atoms described are any H, any hydroxyl's O, the nearest metal to any H on metal and, where electrons are trapped, the nearby metal or pair of metals whose spheres gain most s electrons in r²SCAN. Beside an H, those must also match the metals that hold the electrons in our DFT code. If that leaves no O or no metal, the most changed one is added, which is that within 4 Å whose 1s level the defect moves most, up or down. In, Ga and Zn count as bonded to O within 2.65, 2.35 and 2.5 Å, and to H within 2.45, 2.2 and 2.25, and H to O within 1.3.", "film's_making": "The film is modelled by 8 cubic, periodic and stoichiometric cells of 180 atoms, with no surface and no hydrogen of their own. A learned potential cooled each from a melt, at 10 K/ps from 1,900 to 700 K, at no pressure. r²SCAN relaxed the cells to zero pressure, though a cube keeps a shear stress of about 1 GPa, and aged them: it put a vacancy (neutral, and +2) or a proton at each O, or a hydride beside each metal atom, relaxed, undid that and relaxed again, and kept any form that was over 0.04 eV lower with no O–O or metal–metal bond. A wider search can still find lower ones. A sputtered or ALD film isn't made so, and its structure may differ.", "known_errors": "Against PySCF's r²SCAN with all electrons in 11 small molecules, the gradients at In, Ga and Zn were on average 10 to 12% too small with the usual potentials, and 2 to 4% with semicore ones, which free the next s and p shells. With either they were about 4% too small at O, and 3% too large at H. In four cells of amorphous InGaZnO₄, semicore potentials raised In's by 10%, Ga's by 9% and Zn's by 4%. No value here is corrected for that. In five defects' cells with the usual potentials, a cutoff of 600 eV or four k-points moved an element's in r²SCAN by under 1% on average. No larger cell was tried, and no second code has repeated a film.", "lab_check": "Against seven measured couplings of Zn, Ga and O in crystalline oxides and hydroxides, r²SCAN's median miss was 20%, which misses our bar of 15%, LAK's 20% and HSE06's 18%. r²SCAN's were 20 to 26% too small at three Ga, 43% at the one Zn, and up to 17% too large at three O. With semicore potentials, which we tried afterwards, its median miss was 18%. We found none at In or H, or in a film.", "series": "Quadrupole couplings: added H atoms in amorphous In–Ga oxide (In:Ga = 1:5)", "cell": {"name": "cell 8, site 111", "atoms_with_no_defect": "In12 Ga60 O108", "side_Å": 12.98, "film's_density_g/cm³": 5.5}, "charge": "+1", "hydrogen_is": "a hydroxyl", "atoms_within_4_Å_of_the_defect_or_described_below,_by_their_numbers_in_this_cell,_xyz_in_Å": "H 180: 0.00 0.00 0.00; O 111: -0.61 0.66 0.37; O 116: 0.14 -2.08 1.06; Ga 24: -2.42 0.22 0.29; O 120: 1.57 1.82 -0.51; Ga 45: -0.14 2.51 -0.20; O 80: 2.19 -0.44 1.24; Ga 28: 0.68 -0.73 2.42; O 160: 0.93 1.15 2.61; Ga 39: 2.36 1.47 1.21; O 132: -2.66 0.31 -1.50; Ga 44: 1.63 -2.91 0.41; O 75: -2.92 -1.42 0.91; O 81: -0.58 -0.34 -3.30; Ga 20: 2.39 1.30 -2.13; O 153: -1.10 -0.72 3.20; In 4: -1.60 -3.06 0.20; O 156: -1.96 2.83 -0.66; O 95: 2.44 -0.59 -2.56; Ga 65: -1.82 1.00 -3.00; O 79: 1.20 -3.23 -1.37; O 114: -3.17 1.49 1.44; O 148: -0.57 3.47 1.47; O 88: -2.03 -2.67 -2.06", "nuclei": [{"nucleus": "²H of atom 180", "is": "a hydroxyl's H", "neighbours_(and_how_many_O_each_metal_has)": "nearest O at 0.969 and 2.34 Å; its O has Ga at 1.87 Å (4 O), Ga at 1.99 Å (5 O)", "C_Q_MHz": {"r²SCAN": 0.285, "LAK": 0.285, "HSE06": 0.287}, "η": {"r²SCAN": 0.05, "LAK": 0.06, "HSE06": 0.05}}, {"nucleus": "¹⁷O of atom 111", "is": "a hydroxyl's O", "neighbours_(and_how_many_O_each_metal_has)": "Ga at 1.87 Å (4 O), Ga at 1.99 Å (5 O); H at 0.969 Å", "from_the_defect_Å": 0.97, "in_the_perfect_film": "Ga at 1.82 Å (4 O), Ga at 1.90 Å (5 O), Ga at 1.92 Å (5 O)", "moved_from_there_Å": 0.13, "in_the_perfect_film_in_r²SCAN": {"C_Q_MHz": 5.33, "η": 0.39}, "C_Q_MHz": {"r²SCAN": 6.84, "LAK": -6.92, "HSE06": 6.93}, "η": {"r²SCAN": 0.96, "LAK": 0.95, "HSE06": 0.94}}, {"nucleus": "⁷¹Ga of atom 24", "is": "the most changed metal within 4 Å", "neighbours": "O at 1.81, 1.83, 1.86 and 1.87 Å; nearest metal Ga at 3.02 Å", "from_the_defect_Å": 2.45, "in_the_perfect_film": "O at 1.81, 1.82, 1.84 and 1.88 Å; nearest metal Ga at 3.03 Å", "moved_from_there_Å": 0.04, "in_the_perfect_film_in_r²SCAN": {"C_Q_MHz": 13.4, "η": 0.1}, "C_Q_MHz": {"r²SCAN": 14.7, "LAK": 14.9, "HSE06": 15.4}, "η": {"r²SCAN": 0.83, "LAK": 0.83, "HSE06": 0.8}}], "other_atoms_within_4_Å": {"columns": "the atom (and its neighbours), its distance from the defect in Å, C_Q in MHz in the perfect film in r²SCAN, the same here in r²SCAN, LAK and HSE06, and η here in r²SCAN", "rows": ["O 116 (InGa2) 2.34 6.44 6.11 5.70 6.33 0.13", "O 120 (Ga3) 2.46 7.28 7.07 6.72 7.22 0.46", "Ga 45 (5 O) 2.52 29.2 27.6 27.7 28.5 0.50", "O 80 (Ga3) 2.55 4.26 3.71 3.42 3.90 0.75", "Ga 28 (5 O) 2.62 14.6 12.0 12.2 12.3 0.49", "O 160 (Ga3) 3.00 3.24 4.10 3.84 4.24 0.63", "Ga 39 (5 O) 3.04 16.3 15.7 15.9 16.2 0.45", "O 132 (InGa2) 3.07 6.08 6.07 5.71 6.25 0.73", "Ga 44 (4 O) 3.37 21.5 21.3 21.4 21.9 0.83", "O 75 (InGa2) 3.37 6.38 6.45 6.08 6.65 0.66", "O 81 (Ga3) 3.37 4.76 4.63 4.16 4.91 0.39", "Ga 20 (4 O) 3.46 15.3 14.9 15.0 15.4 0.80", "O 153 (Ga3) 3.46 6.19 5.66 5.35 5.82 0.34", "In 4 (6 O) 3.46 191 191 187 200 0.62", "O 156 (Ga3) 3.51 4.61 4.52 4.35 4.59 0.13", "O 95 (InGa2) 3.59 5.98 5.98 5.57 6.23 0.37", "Ga 65 (4 O) 3.65 10.8 -10.5 -10.6 -11.1 0.92", "O 79 (InGa2) 3.70 4.40 4.15 3.88 4.30 0.65", "O 114 (Ga3) 3.78 4.54 4.85 4.58 4.98 0.20", "O 148 (Ga4) 3.81 2.57 2.52 2.43 2.61 0.79", "O 88 (InGa2) 3.94 6.42 6.47 6.12 6.67 0.36"]}, "run_times": ["r²SCAN ground state, with core levels and field gradients, in VASP, 2 runs (180 to 181 atoms): 534 to 735 s each on 16 vCPUs (AMD EPYC, Intel Xeon).", "LAK ground state, with core levels and field gradients, in VASP (181 atoms): 876 s on 16 vCPUs (AMD EPYC).", "HSE06 ground state, with core levels and field gradients, in VASP (181 atoms): 2,987 s on 16 vCPUs (Intel Xeon)."]}